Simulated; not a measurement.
{"formula": "ZnF3", "space_group": "R-3c", "property": "Bader charges", "method": {"name": "r²SCAN, with Bader's analysis of the density", "program": "our DFT code", "known_error": "In our tests on over 100 crystals, our DFT code's and VASP's mean charges of an element differed by 0.01 e in the median, and by about 0.3 e at most, in perchlorates, where our DFT code's match a calculation with all the electrons."}, "notes": ["A Bader charge is not an oxidation state: in a salt it's usually smaller, and in an alloy it also counts how the atoms share the space.", "Our own script averages the atoms' charges, and gives any maximum of the density on a bond between two like atoms of a non-metal or metalloid to those atoms.", "Electrons between the atoms, as in an electride, count as an atom's unless the density has a maximum there.", "The remaining notes are on the crystal's structure and ground state.", "Without a U, r²SCAN can turn an insulating oxide or halide with moments into a metal.", "r²SCAN can give a metal moments that are too large, or that the real one lacks, and can choose the wrong order."], "caution": "The crystal's structure or ground state is in some doubt; see the notes after the results.", "values": {"mean_charges_e": {"Zn": 1.76, "F": -0.59}, "mean_basin_volumes_Å3": {"Zn": 7.2, "F": 13.5}}, "structure": {"cell": {"a": 4.981, "c": 13.294}, "sites": [["Zn", "6b", 0, 0, 0], ["F", "18e", 0.3745, 0, 0.25]], "relaxed_in": "r²SCAN", "starting_structure": "a calculated one from the Alexandria database"}, "ground_state": {"method": "r²SCAN", "program": "our DFT code", "energy_above_hull_meV_per_atom": 101, "magnetic_order": "ferromagnetic"}, "notes_on_the_results": {"notes": ["The remaining notes are on the crystal's structure and ground state.", "The Zn ions lie on a symmetry axis and, by a rough count from the net moment, may have their d level partly filled, and no run started from a Jahn–Teller distortion that alternates from ion to ion. So r²SCAN could have missed a gap that needs such a distortion, or an order of the orbitals or charges."]}, "run_times": {"this_property": ["Our DFT code, r²SCAN single point with Bader charges (8 atoms, 1,024 k-points, spin-polarised): 49 s on 4 vCPUs (Intel Xeon)."]}}